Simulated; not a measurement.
{"formula": "SnIrTe", "space_group": "P2_1/c", "property": "Mössbauer parameters", "of": {"nucleus": "119Sn"}, "method": {"name": "r²SCAN", "program": "dft", "known_error": "In our tests its isomer shifts missed 27 measured ones by 0.12 mm/s on average, and its splittings were typically a quarter off, and too large for tin(II)."}, "notes": ["The parameters are for atoms at rest. Velocities are for the γ ray of 23.87 keV. The splitting has the sign of eQVzz, for the excited level's tabulated quadrupole moment Q of −132 mb (Stone, IAEA, INDC(NDS)-0833, 2021).", "The isomer shift is against CaSnO₃ or SnO₂, from the density at the nucleus by a straight line that is fitted to the measured shifts of 27 sites. How well it ranks similar crystals hasn't been tested.", "Spin–orbit coupling is left out, which can move the gradients at and beside Sn, Ir and Te. In our tests it moved some heavy elements' by next to nothing, and Bi's in Bi₂Se₃ by over half."], "caution": "The crystal's structure or ground state is in some doubt; see the notes after the results.", "values": {"sites": {"Sn": {"isomer_shift_mm_per_s": 2.02, "quadrupole_splitting_mm_per_s": 2.58, "Vzz_1e21_V_per_m2": -30.7, "asymmetry": 0.28, "Vzz_axis": "at 18° to its shortest bond (to Ir)"}}}, "structure": {"cell": {"a": 6.692, "b": 6.634, "c": 6.822, "beta": 115.48}, "sites": [["Sn", "4e", 0.1516, 0.1512, 0.3328], ["Ir", "4e", 0.2343, 0.5025, 0.2126], ["Te", "4e", 0.3449, 0.6271, 0.6254]], "relaxed_in": "r²SCAN", "starting_structure": "a calculated one from the Alexandria database"}, "ground_state": {"method": "r²SCAN", "program": "dft", "energy_above_hull_meV_per_atom": 2, "magnetic_order": "none"}, "notes_on_the_results": {"notes": ["By Löwdin's projections, Sn's valence shell holds 1.53 s and 2.51 p electrons, of which the p orbital along the axis of Vzz holds 1.02 electrons, and the two across it 0.74 each on average. These counts move charge from anions to cations, so they compare only between sites with like neighbours, and to about 0.03 electron. In our tests such counts followed large changes of a gradient, but not always those of about 10%. In a few test crystals an s electron was worth about +3.6 mm/s of shift, and a p electron −0.4.", "The remaining notes are on the crystal's structure and ground state.", "Without spin–orbit coupling, a narrow gap in r²SCAN of a compound of Sb, Te, Hg or Tl can be too wide as well as too narrow."]}, "run_times": {"this_property": ["r²SCAN single point with electric field gradients (12 atoms, 150 k-points): 17 s on 4 vCPUs (Intel Xeon 6975P-C).", "r²SCAN single point (12 atoms, 150 k-points): 47 s on 4 vCPUs (Intel Xeon 6975P-C).", "Together these used 4.3 vCPU-minutes."]}}